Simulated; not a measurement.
{"formula": "Co3V2O8", "space_group": "Cmc2_1", "property": "thermal expansion", "method": {"name": "the quasi-harmonic approximation to first order (Grüneisen's relation), by finite displacements in r²SCAN+U", "program": "The DFT code for the forces and stresses, with our own scripts for the phonons and their sums", "known_error": "In our test of r²SCAN on 31 insulators without moments, mostly simple and all bonded in three dimensions, the mean coefficient near 300 K was typically 9% from the measured one, and nine in ten were within 20%, while the seven whose axes were compared, all uniaxial, were typically 1 × 10⁻⁶/K off along an axis and 4 at worst, which a crystal that expands more may exceed."}, "notes": ["The phonons are frozen waves at 2 special wavevectors, in supercells of up to 52 atoms, with the crystal pulled and pushed by up to 0.8%.", "The modes and the stiffness are kept as at 0 K, so above 300 K a real crystal's coefficient usually rises further than these do.", "The full quasi-harmonic approximation, which lets the crystal soften as it swells and here, as a simplification, takes each frequency as a straight line in the strain, tends to overshoot in insulators.", "The listed modes are at the volume of 0 K, and their Grüneisen parameters are for pressure from all sides. A single mode's is less sure than a group's, above all at a low frequency.", "Left out are defects, melting and other changes of phase, and any anharmonicity beyond the modes' shift with strain.", "The spins are held in their order of 0 K at every temperature, so the change of volume as that order is lost, as in Invar, is left out too, as is their heat capacity.", "Heat's excitation of an ion's low-lying d or f levels isn't calculated, so where such levels are unequally filled the axes can be far off.", "A mean coefficient is over the directions, and at one temperature unless a range is named. The bulk moduli are Reuss's bound. Those at 0 and 300 K are the static lattice's at those temperatures' volumes, so they have only the softening that comes from swelling. The modes are grouped by frequency, and their Grüneisen parameters are weighted by heat capacity. Those, the thermal pressures and any compliances are at the volume of 0 K with zero-point motion, and the mean coefficient is the thermal pressure over three times the modulus there.", "Wavevectors q are in the reciprocal axes of the conventional cell.", "The remaining notes are on the crystal's structure and ground state.", "The crystal's structure is within 0.1 Å of space group Cmce.", "In our tests on oxides, the gap in r²SCAN with a U missed measured ones by 0.5 eV on average, and was about as often too wide as too narrow.", "r²SCAN+U can choose the wrong magnetic order, or give one to a crystal that really has none.", "With a U, an order of the d orbitals can distort a crystal far more than it really does."], "values": {"mean_linear_expansion_at_300_K_1e-6_per_K": 7.7, "expansion_by_axis_at_300_K_1e-6_per_K": {"a": 13.0, "b": 5.9, "c": 4.3}, "thermal_pressure_by_axis_at_300_K_MPa_per_K": {"a": 3.3, "b": 2.8, "c": 2.6}, "compliances_at_0_K_per_TPa": {"S11": 7.16, "S22": 5.9, "S33": 6.65, "S12": -1.66, "S13": -2.4, "S23": -1.9}, "mean_linear_expansion_by_temperature_1e-6_per_K": {"100 K": 3.1, "200 K": 6.3, "300 K": 7.7, "400 K": 8.4, "500 K": 8.8, "700 K": 9.2, "1000 K": 9.5, "1300 K": 9.6}, "mean_linear_expansion_from_300_to_1000_K_1e-6_per_K": 9.0, "fully_quasi_harmonic_expansion_at_300_K_1e-6_per_K": 7.9, "mean_gruneisen_parameter_at_300_K": 1.06, "mean_frequency_by_third_of_the_modes_cm-1": {"lowest": 164, "middle": 317, "highest": 648}, "gruneisen_parameter_by_third_of_the_modes": {"lowest": 1.0, "middle": 1.3, "highest": 0.8}, "part_of_mean_expansion_by_third_of_the_modes_1e-6_per_K": {"lowest": 3.0, "middle": 3.4, "highest": 1.3}, "thermal_pressure_at_300_K_MPa_per_K": 3.0, "zero_point_swelling_percent_of_volume": 0.71, "volume_at_300_K_Å3_per_atom": 11.19, "density_at_300_K_g_per_cm3": 4.64, "static_bulk_modulus_GPa": 131, "bulk_modulus_at_0_K_GPa": 128, "bulk_modulus_at_300_K_GPa": 127, "heat_capacity_at_constant_pressure_at_300_K_J_per_K_mol_atoms": 18.9, "specific_heat_at_300_K_J_per_g_K": 0.605, "calculated_wavevectors": [{"at": "q = (0, 0, 1/2)", "percent_of_zone": 50.0, "modes_as_cm-1_and_gruneisen_parameter": [[67, -0.1], [67, -0.1], [73, 0.2], [73, 0.2], [126, 1.1], [126, 1.1], [130, 0.9], [130, 0.9], [133, 1.4], [133, 1.4], [158, 1.1], [158, 1.1], [158, 1.4], [158, 1.4], [177, 0.46], [177, 0.46], [183, 1.35], [183, 1.35], [186, 0.25], [186, 0.25], [221, 0.34], [221, 0.34], [234, 1.83], [234, 1.83], [246, 0.91], [246, 0.91], [257, 1.52], [257, 1.52], [259, 1.71], [259, 1.71], [279, 1.68], [279, 1.68], [281, 1.02], [281, 1.02], [298, 1.52], [298, 1.52], [301, 1.71], [301, 1.71], [308, 2.23], [308, 2.23], [321, 1.86], [321, 1.86], [321, 0.27], [321, 0.27], [356, 0.75], [356, 0.75], [363, 0.77], [363, 0.77], [368, 0.97], [368, 0.97], [401, 1.24], [401, 1.24], [414, 0.93], [414, 0.93], [427, 0.96], [427, 0.96], [438, 0.7], [438, 0.7], [450, 0.73], [450, 0.73], [458, 1.08], [458, 1.08], [662, 1.12], [662, 1.12], [704, 0.97], [704, 0.97], [766, 0.47], [766, 0.47], [788, 0.42], [788, 0.42], [796, 0.73], [796, 0.73], [813, 0.68], [813, 0.68], [835, 0.46], [835, 0.46], [885, 0.41], [885, 0.41]]}, {"at": "q = (1/2, 1/2, 1/2)", "percent_of_zone": 50.0, "modes_as_cm-1_and_gruneisen_parameter": [[107, 0.7], [107, 0.7], [109, 0.8], [109, 0.8], [122, 1.4], [122, 1.4], [128, 1.3], [128, 1.3], [141, 1.0], [141, 1.0], [160, 1.1], [160, 1.1], [178, 1.34], [178, 1.34], [183, 1.14], [183, 1.14], [184, 0.99], [184, 0.99], [195, 1.13], [195, 1.13], [218, 0.72], [218, 0.72], [223, 0.9], [223, 0.9], [235, 1.57], [235, 1.57], [243, 1.48], [243, 1.48], [257, 1.5], [257, 1.5], [278, 1.88], [278, 1.88], [286, 1.87], [286, 1.87], [293, 1.67], [293, 1.67], [306, 1.25], [306, 1.25], [317, 1.34], [317, 1.34], [320, 1.12], [320, 1.12], [330, 0.75], [330, 0.75], [353, 0.57], [353, 0.57], [361, 0.83], [361, 0.83], [386, 1.12], [386, 1.12], [395, 1.03], [395, 1.03], [410, 1.04], [410, 1.04], [427, 0.96], [427, 0.96], [437, 0.8], [437, 0.8], [446, 0.85], [446, 0.85], [456, 0.92], [456, 0.92], [656, 1.09], [656, 1.09], [662, 1.07], [662, 1.07], [775, 0.67], [775, 0.67], [780, 0.65], [780, 0.65], [819, 0.47], [819, 0.47], [823, 0.4], [823, 0.4], [834, 0.67], [834, 0.67], [879, 0.42], [879, 0.42]]}]}, "measured": ["The measured bulk modulus is 122 GPa, with its pressure derivative fixed at 4, by high-pressure x-ray diffraction, on a powder (Sánchez-Martín et al., The Journal of Physical Chemistry C, 2023).", "Measured on Co3V2O8 (Cmce): bulk modulus 122 GPa (powder, high-pressure X-ray diffraction to 9.3 GPa).", "Measured on Co3(VO4)2 (Cmce): density 4500 kg/m³, or 4.5 g/cm³.", "Measured on Co3V2O8 (orthorhombic stable form, Cmce): density 4.69 g/cm³ (X-ray density, X-ray diffraction).", "Measured on Co3V2O8 (orthorhombic, Cmce): density 4.7 g/cm³.", "Measured on Co3V2O8 (Cmce): linear thermal expansion coefficient 7.5 10⁻⁶/K (295 K).", "Measured on V2Co3O8 (Cmce): volume 11.07 Å³/atom (diffraction)."], "structure": {"cell": {"a": 6.023, "b": 11.518, "c": 8.294}, "sites": [["Co", "4a", 0, 0.2482, 0], ["Co", "8b", 0.2496, 0.3834, 0.2484], ["V", "4a", 0, 0.1273, 0.3815], ["V", "4a", 0, 0.3725, 0.6189], ["O", "4a", 0, 0.0003, 0.7745], ["O", "4a", 0, 0.2484, 0.247], ["O", "4a", 0, 0.2502, 0.7521], ["O", "4a", 0, 0.4983, 0.7294], ["O", "8b", 0.23, 0.3687, 0.4995], ["O", "8b", 0.2305, 0.1333, 0.5004]], "relaxed_in": "r²SCAN+U (U = 2.3 eV on Co and 1 eV on V)", "starting_structure": "a measured one from the Crystallography Open Database"}, "ground_state": {"method": "r²SCAN+U", "program": "dft", "energy_above_hull_meV_per_atom": 0, "magnetic_order": "ferromagnetic"}, "notes_on_the_results": {"notes": ["As a check, a set that samples the zone more coarsely (one special wavevector, in a supercell of 52 atoms) gives a mean coefficient of 8.2 × 10⁻⁶/K and a mean Grüneisen parameter of 1.13, both at 300 K. Along an axis the two sets' coefficients differ by up to 1.7 × 10⁻⁶/K. Both sets were chosen by the learned potential PET-OMat, which gives 10.0 × 10⁻⁶/K for the mean coefficient at 300 K, on a structure that the potential relaxed and DFT didn't.", "In the coarser set of wavevectors, the Grüneisen parameters of the groups of modes differ by up to 0.26, and their mean frequencies by up to 1%.", "Modes with a negative Grüneisen parameter cancel under 1% of what the rest adds to the mean coefficient. In the coarser set that share is 0%.", "In DFT the crystal has no imaginary mode at the wavevectors that were calculated for these numbers, near the volume that zero-point motion gives it. It is stable throughout the zone in the learned potential PET-OMat, on a structure that the potential relaxed and DFT didn't.", "A separate calculation of its harmonic spectrum, by frozen waves, found no imaginary mode at its own wavevectors.", "The remaining notes are on the crystal's structure and ground state.", "The crystal's relaxation began in space group Cmce with 26 atoms in the primitive cell, and didn't keep that symmetry."]}, "run_times": {"this_property": ["The learned potential PET-OMat, relaxation, and quasi-harmonic phonons in supercells (26-atom unit cell): 19 min on 4 vCPUs (AMD EPYC).", "r²SCAN+U single point, 570 runs (spin-polarised): from 22 s (26 atoms, 90 k-points) to 10 min (52 atoms, 45 k-points) on 16 vCPUs, summing to 32 h.", "Together these used 513 vCPU-hours."]}}